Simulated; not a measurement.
{"title": "On β-Si₃N₄(0001) with 6.0 F and 6.0 NH per nm², one Si atom takes 1 C₂H₅ in exchange for the surface's halide", "sort": "ligand exchange", "process": "A model of a step in thermal atomic layer etching. Materials and reagents are varied systematically, so this pair needn't be a known or workable etch.", "surface": "β-Si₃N₄(0001) with 6.0 F and 6.0 NH per nm². The reacting atom is one of the top Si atoms, chosen for its bonds to F. It starts with 3 N and 1 F as neighbours, of which 1 F is terminal.", "notation": "Each energy is that of its equation's right side less the left, so it's negative where energy is released. What isn't in square brackets is a gas.", "series": [{"series": "On fluorides and fluorinated surfaces, a metal atom takes 1 C₂H₅ in exchange for the surface's halide", "what_changes": "the surface", "here": "β-Si₃N₄(0001) with 6.0 F and 6.0 NH per nm²"}, {"series": "On β-Si₃N₄(0001) with 6.0 F and 6.0 NH per nm², one Si atom takes 1 of an anionic ligand in exchange for the surface's halide", "what_changes": "the ligand", "here": "C₂H₅"}], "method": {"slab": "The slab was cut from the bulk crystal, with five atomic planes. Its lowest layers are held at the bulk's places, and their cut bonds are capped with H. Its top was annealed with the learned potential PET-MAD-S 1.6, and r²SCAN+rVV10 then chose among several forms. For this record DFT relaxed all but the 60 held atoms of the slab's 141 (Si₄₅N₆₀H₂₇F₉), in a periodic cell of 13.16 by 13.16 Å at 120° (1.50 nm²) that is 27.5 Å high.", "dft": "Plane-wave PAW DFT in our DFT code, with a cutoff of 570 eV (around which the plane waves fade out), the Γ point alone, Gaussian smearing of 0.02 eV and a dipole correction. Each gas is one molecule in a box, at the same cutoff. Structures were converged on r²SCAN+rVV10's own forces, to 0.03 eV/Å unless a doubt says otherwise, by our optimiser, in which a learned potential only chooses the next point. Each energy is then a single point with a search for lower electronic states, magnetic ones included. The values in HSE06-D3(BJ), rev-vdW-DF2, RPBE and ωB97M-V are such single points on r²SCAN+rVV10's structures, and not those methods' own minima or saddles. RPBE has no dispersion term, so can put a state that dispersion binds, as it does a large adsorbed molecule, far too high.", "search": "Each changed surface was searched with the potential PET-MAD-S 1.6, learned from r²SCAN without spin, with D3(BJ) added, in 144 relaxations from random starts, short hot dynamics, ligands placed anew and hops of anions. Only forms in which every ligand is whole and bonded to the reacting atom, and no other metal atom has moved by over 1.6 Å, were counted. Molecules' shapes and spins were searched with the learned potential OrbMol-v2. DFT relaxed the lowest one or few of each, and its own lowest is given. A lower form may exist."}, "known_errors": ["This sort missed our check against the temperatures at which chlorosilanes and TiCl₄ begin to etch fluoride powders, which tests only an order. Over 17 cases, the energy of an atom's whole removal from one flat face in r²SCAN+rVV10 put 28 of 38 like pairs (74%) in the measured order, where the mark was 75% and chance gives 50%. Those cases rest on seven slabs, and no other ligand or sort of surface was tested.", "A search with twice the effort and another seed led DFT to a form of one of the changed surfaces over 0.1 eV lower in 11 of 46 repeated cases (by up to 1.33 eV). Those repeats were made without any deeper search. On halides, slabs with 1.5 to 2.1 times the atoms changed 12 cases' energies by 0.076 eV on average (2.1% of their mean size), and by at most 0.22. VASP, on the same structures and where it found the same total moments, changed 26 cases' energies by 0.035 eV on average (1.3% of their mean size), and by at most 0.18. A finer k-mesh changed 24 cases' energies by 0.007 eV on average (0.2% of their mean size), and by at most 0.08.", "With two or more ligands on the atom, one search alone can miss a far lower form. ", "Molecules and crystals passed our check of the changes between like cases, against measured or tabulated enthalpies, which include the vibrations that these energies lack. r²SCAN+rVV10's mean errors, with their shares of the enthalpies' mean size, were 0.17 eV (5%) for 19 sublimations of halides, 0.10 eV (9%) for 13 gaseous dimers and adducts, 0.31 eV (33%) for 9 gas reactions that each exchange two to four F for Cl (half of it from InF₃ alone) and 0.33 eV (35%) for 4 reactions that form gaseous acetylacetonates. In the first two groups its values mostly lie above the enthalpies. On r²SCAN+rVV10's structures the four shares were 4, 8, 50 and 52% in HSE06-D3(BJ); 11, 10, 39 and 46% in rev-vdW-DF2; 43, 42, 41 and 53% in RPBE; 4, 5, 35 and 24% in ωB97M-V.", "Energies are electronic ones, extrapolated to no smearing, with no zero-point, thermal or entropy terms and no spin–orbit coupling. They hold for this slab and coverage, and the slab's size wasn't varied for this case.", "These are differences between minima. No barrier was calculated, nor any decomposition of the ligands, and each gas is the one written molecule, though some would condense or form larger ones."], "values": [{"quantity": "energy to take up the last ligand from its acid", "definition": "[the starting surface] + C₂H₆ → [the surface with 1 C₂H₅ on its Si atom and 1 F fewer] + HF", "eV": {"r²SCAN+rVV10": 1.77, "HSE06-D3(BJ)": 1.56, "rev-vdW-DF2": 1.62, "RPBE": 1.92, "ωB97M-V": 1.65}, "agreement": "The 4 methods with dispersion agree on the sign, and span 0.21 eV, or 12% of r²SCAN+rVV10's value. RPBE, without dispersion, has the same sign as r²SCAN+rVV10."}, {"quantity": "energy to take up the last ligand from another reagent", "definition": "[the starting surface] + Zn(C₂H₅)₂ → [the surface with 1 C₂H₅ on its Si atom and 1 F fewer] + ZnF(C₂H₅)", "eV": {"r²SCAN+rVV10": 0.45, "HSE06-D3(BJ)": 0.34, "rev-vdW-DF2": 0.35, "RPBE": 0.63, "ωB97M-V": 0.38}, "agreement": "The 4 methods with dispersion agree on the sign, and span 0.11 eV, or 24% of r²SCAN+rVV10's value. RPBE, without dispersion, has the same sign as r²SCAN+rVV10."}], "states": {"about": "All of these are r²SCAN+rVV10's, unless a key names another method. An atom's number is its place in the cell, and a bonded neighbour is any atom within about 1.3 times the sum of the covalent radii. A slab's gap and edges are those of the whole thin slab at its k-points, surface states and underside included, so they aren't the material's own. The dipole is the whole cell's, and is positive where its positive end is on top. Numbers differ from state to state. Positions are those of the reacting atom, its ligands and their bonded neighbours, or of the atoms around a vacancy, with the vacuum along +z.", "each": [{"state": "the starting surface", "formula": "Si₄₅N₆₀H₂₇F₉", "bonded_neighbours_Å": {"Si85": "F133 1.59, N99 1.69, N94 1.71, N79 1.72"}, "bonds_that_tie_it_to_the_surface_Å": {"Si85": [1.69, 1.71, 1.72]}, "bader_charges_e": {"Si85": 3.27}, "gap_eV": {"r²SCAN+rVV10": 4.66, "HSE06-D3(BJ)": 5.05}, "band_edges_from_the_vacuum_eV": {"r²SCAN+rVV10": {"highest_filled": -6.26, "lowest_empty": -1.6}, "HSE06-D3(BJ)": {"highest_filled": -6.92, "lowest_empty": -1.87}}, "dipole_e_Å": -0.94, "positions_Å": "N79 2.00 1.40 11.54; Si85 1.55 2.22 12.98; N94 2.19 3.80 13.13; N99 -0.14 2.35 12.94; F133 2.05 1.40 14.25"}, {"state": "the surface with 1 C₂H₅ on its Si atom and 1 F fewer", "formula": "Si₄₅C₂H₃₂N₆₀F₈", "other_starts_relaxed_by_dft_lie_higher_by_eV": [0.0, 0.14, 0.39], "bonded_neighbours_Å": {"Si85": "N99 1.71, N94 1.74, N79 1.75, C141 1.87"}, "bonds_that_tie_it_to_the_surface_Å": {"Si85": [1.71, 1.74, 1.75]}, "ligands'_bonds_to_metal_atoms_Å": ["C₂H₅: C141–Si85 1.87"], "rise_from_its_starting_place_Å": 0.08, "bader_charges_e": {"Si85": 3.14, "C141": -0.71, "sum over the ligands": -0.7}, "gap_eV": {"r²SCAN+rVV10": 4.65, "HSE06-D3(BJ)": 5.04}, "band_edges_from_the_vacuum_eV": {"r²SCAN+rVV10": {"highest_filled": -6.01, "lowest_empty": -1.35}, "HSE06-D3(BJ)": {"highest_filled": -6.66, "lowest_empty": -1.62}}, "dipole_e_Å": -0.73, "positions_Å": "N79 1.98 1.38 11.56; Si85 1.54 2.18 13.06; N94 2.20 3.79 13.11; N99 -0.15 2.38 12.94; C141 1.94 1.35 14.69; C142 1.78 2.32 15.86; H143 2.96 0.94 14.69; H144 1.26 0.50 14.81; H145 2.49 3.14 15.81; H146 1.92 1.81 16.81; H147 0.78 2.77 15.88"}, {"state": "C₂H₆", "formula": "C₂H₆", "bonded_neighbours_Å": {"H1": "C2 1.09"}, "bader_charges_e": {"H1": -0.02, "C2": 0.06}}, {"state": "HF", "formula": "HF", "bonded_neighbours_Å": {"H1": "F2 0.92"}, "bader_charges_e": {"H1": 0.72, "F2": -0.72}}, {"state": "Zn(C₂H₅)₂", "formula": "ZnC₄H₁₀", "bonded_neighbours_Å": {"Zn1": "C2 1.93, C9 1.93"}, "bader_charges_e": {"Zn1": 0.78, "C9": -0.31}}, {"state": "ZnF(C₂H₅)", "formula": "ZnC₂H₅F", "bonded_neighbours_Å": {"Zn1": "F2 1.74, C3 1.90"}, "bader_charges_e": {"Zn1": 0.99, "F2": -0.72, "C3": -0.27}}]}, "notes_on_the_results": {"doubts": ["The crystal's own narrow channels run straight through the slab, to its held back. Its lowest empty level lies at its back."]}, "run_times": ["r²SCAN+rVV10 relaxation in our DFT code, with the learned potential PET-MAD choosing the steps, 5 runs (141 to 147 atoms): 49 to 78 s each on 16 vCPUs (AMD EPYC).", "r²SCAN+rVV10 single point in our DFT code, with a search for lower electronic states, 5 runs (141 to 147 atoms): 74 to 246 s each on 16 vCPUs (AMD EPYC, Intel Xeon).", "search for low forms with the learned potential PET-MAD and D3(BJ) (141 atoms): 2,377 s on 32 vCPUs (Intel Xeon).", "rev-vdW-DF2 single point in our DFT code, with a search for lower electronic states, 2 runs (141 to 147 atoms): 42 to 76 s each on 16 vCPUs (AMD EPYC, Intel Xeon 6975P-C).", "RPBE single point in our DFT code, with a search for lower electronic states, 2 runs (141 to 147 atoms): 34 to 71 s each on 16 vCPUs (AMD EPYC, AMD EPYC 9755).", "HSE06-D3(BJ) single point in our DFT code, with a search for lower electronic states (141 atoms): 18 s on one H200.", "ωB97M-V single point in our DFT code, with a search for lower electronic states (141 atoms): 32 s on one H200.", "search for low forms with the learned potential PET-MAD and D3(BJ) (147 atoms): 2,317 s on 16 vCPUs (AMD EPYC).", "HSE06-D3(BJ) single point in our DFT code, with a search for lower electronic states (147 atoms): 757 s on 16 vCPUs (Intel Xeon).", "ωB97M-V single point in our DFT code, with a search for lower electronic states (147 atoms): 626 s on 16 vCPUs (AMD EPYC).", "search for a molecule's low forms with the learned potential OrbMol-v2, 4 runs (2 to 15 atoms): 11 to 43 s each on 8 vCPUs (AMD EPYC, Intel Xeon).", "r²SCAN+rVV10 relaxation of a molecule in our DFT code, with the learned potential OrbMol-v2 choosing the steps, 4 runs (2 to 15 atoms): 12 to 21 s each on 16 vCPUs (AMD EPYC).", "r²SCAN+rVV10 single point of a molecule in our DFT code, with a search for lower electronic states, 4 runs (2 to 15 atoms): 32 to 51 s each on 8 vCPUs (AMD EPYC).", "rev-vdW-DF2 single point of a molecule in our DFT code, with a search for lower electronic states, 4 runs (2 to 15 atoms): 18 to 36 s each on 8 vCPUs (AMD EPYC).", "RPBE single point of a molecule in our DFT code, with a search for lower electronic states, 4 runs (2 to 15 atoms): 9 to 18 s each on 8 vCPUs (AMD EPYC).", "HSE06-D3(BJ) single point of a molecule in our DFT code, with a search for lower electronic states, 2 runs (2 to 8 atoms): 19 to 24 s each on 8 vCPUs (AMD EPYC).", "ωB97M-V single point of a molecule in our DFT code, with a search for lower electronic states, 2 runs (2 to 8 atoms): 65 to 66 s each on 8 vCPUs (AMD EPYC).", "HSE06-D3(BJ) single point of a molecule in our DFT code, with a search for lower electronic states, 2 runs (9 to 15 atoms): 10 to 13 s each on one H200.", "ωB97M-V single point of a molecule in our DFT code, with a search for lower electronic states, 2 runs (9 to 15 atoms): 15 to 20 s each on one H200."]}